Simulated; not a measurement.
{"formula": "Ti3GeC2", "space_group": "P6_3/mmc", "property": "the elastic constants, and the bulk, shear and Young's moduli", "method": {"name": "small strains, starting from the crystal as relaxed in PBE+D3", "program": "our DFT code", "run_in": "PBE+D3", "as_run": ["Our DFT code strained the relaxed crystal, in PBE+D3."], "in_general": "The cell is strained slightly along each independent direction, its atoms are relaxed, and the elastic constants are read from the stresses, in the ground state's own method and magnetic order. The moduli are Hill's means for a dense polycrystal at 0 K. They say how a perfect crystal gives at first, and nothing of when it yields or breaks. Our DFT code, VASP or ABINIT gives the forces and stresses, and our own scripts fit the constants to them. Outside our DFT code they also relax the atoms, and they correct VASP's stress for its cutoff."}, "notes": ["Our DFT code strained the relaxed crystal, in PBE+D3."], "values": {"bulk_modulus_in_GPa": 191, "shear_modulus_in_GPa": 142, "Young's_modulus_in_GPa": 341}, "structure": {"cell": {"a": 3.061, "c": 17.682}, "sites": [["Ti", "2a", 0, 0, 0], ["Ti", "4f", "1/3", "2/3", 0.133], ["Ge", "2b", 0, 0, 0.25], ["C", "4f", "1/3", "2/3", 0.5717]], "relaxed_in": "PBE+D3", "starting_structure": "a calculated one from the Materials Project"}, "notes_on_the_results": {"notes": ["Elastic constants in GPa (atoms relaxed under strains of about 2%, x along a and y in the plane of a and b): C₁₁ = 379, C₁₂ = 97.1, C₁₃ = 103, C₃₃ = 354, C₄₄ = 150.", "A polycrystal, by Hill's mean: bulk modulus 191 GPa, shear modulus 142 GPa, Young's modulus 341 GPa, Poisson's ratio 0.20."]}, "run_times": {"this_calculation": ["Our DFT code, PBE+D3 relaxation in a fixed cell for the elastic constants, 4 runs (12 atoms, 1,936 k-points): from 20 s (5 steps) to 2.3 min (6 steps) on 16 vCPUs, summing to 4.5 min."]}}